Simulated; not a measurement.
{"formula": "Hf2ZnIn", "space_group": "P4/mmm", "property": "relaxed structure and formation energy", "method": {"name": "r²SCAN", "program": "dft", "known_error": "On alloys and other crystals with few anions or none in our tests, it missed measured formation enthalpies by 0.05 eV per atom and volumes by 1.5% on average. Its competing phases and elements may have used any of our builds. Put on one zero, their energies agreed within 0.13 meV per atom in nine of ten, but about one magnetic run in fifty ended in another state."}, "notes": ["A learned potential took the relaxation's first steps, and DFT finished it. No distortion of lower symmetry was looked for, except any that an order of spins or orbitals brings, so the crystal may be unstable against one.", "The values with spin–orbit coupling rest on a further run, with no atom moved. All the others leave it out.", "The hull is built from a list of measured and predicted phases of these elements, in the same method. Most of those were relaxed by a learned potential and then loosely by DFT, which in a few left the potential's cell as it was.", "In our tests the cohesive energies of 22 transition metals missed by 0.4 eV per atom on average, and a compound carries its elements' errors in proportion.", "The states at the Fermi level are averaged over about 0.1 eV.", "The formation energy is relative to hcp Hf, hcp Zn and tetragonal In.", "Our list of phases has no other structure of this formula, so none was compared."], "structure": {"cell": {"a": 3.052, "c": 8.378}, "sites": [["Hf", "2g", 0, 0, 0.2266], ["Zn", "1c", 0.5, 0.5, 0], ["In", "1d", 0.5, 0.5, 0.5]], "relaxed_in": "r²SCAN", "before_relaxation": {"source": "a calculated one from the Alexandria database", "space_group": "P4/mmm", "cell": {"a": 3.038, "c": 8.613}, "sites": [["Hf", "2g", 0, 0, 0.2259], ["Zn", "1c", 0.5, 0.5, 0], ["In", "1d", 0.5, 0.5, 0.5]]}}, "values": {"formation_energy_eV_per_atom": -0.215, "energy_above_hull_meV_per_atom": 51, "cohesive_energy_eV_per_atom": 4.36, "band_gap_eV": 0.0, "states_at_fermi_level_per_eV_per_atom": 0.79, "unenhanced_sommerfeld_coefficient_mJ_per_K2_per_mol_of_atoms": 1.86, "density_g_per_cm3": 11.43, "volume_Å3_per_atom": 19.51, "magnetic_order": "none", "formation_energy_with_spin_orbit_eV_per_atom": -0.215, "band_gap_with_spin_orbit_eV": 0.0, "states_at_fermi_level_with_spin_orbit_per_eV_per_atom": 0.78, "dimensions_of_bonding": 3, "is_polar": false, "nearest_neighbours_Å": {"Hf–Zn": 2.87, "In–In": 3.05}, "neighbours": {"Hf": "4 Zn at 2.87 Å, 4 Hf at 3.05 Å and 4 In at 3.15 Å [cuboctahedron]", "Zn": "8 Hf at 2.87 Å and 4 Zn at 3.05 Å [cuboctahedron]", "In": "4 In at 3.05 Å and 8 Hf at 3.15 Å [cuboctahedron]"}, "lowest_mixture_of_other_formulas": [{"formula": "Hf2Zn2In", "space_group": "Cmmm", "share_of_atoms": 0.625, "formation_energy_eV_per_atom": -0.293, "structure_is_from": "OQMD"}, {"formula": "Hf2In", "space_group": "I4/mmm", "share_of_atoms": 0.375, "formation_energy_eV_per_atom": -0.22, "structure_is_by_analogy": true}], "energy_above_that_mixture_meV_per_atom": 51}, "notes_on_the_results": {"notes": ["No lower state came from starting with parallel or opposed spins. The first, coarse run had moments, which died in the relaxation."]}, "run_times": {"relaxation_and_ground_state": ["The learned potential PET-MAD, first guess at the structure, which DFT may not use (4 atoms): 14 s on 4 vCPUs (AMD EPYC).", "r²SCAN single point, 16 runs: from 6 s (4 atoms, 384 k-points, light settings) to 15 s (8 atoms, 256 k-points, spin-polarised, light settings) on 4 vCPUs (AMD EPYC), summing to 2.9 min.", "r²SCAN relaxation, 2 runs (4 atoms, 432 k-points, spin-polarised, 4 steps): 19 to 20 s each on 4 vCPUs (AMD EPYC).", "r²SCAN relaxation (4 atoms, 2,704 k-points, 5 steps): 14 s on 16 vCPUs (AMD EPYC).", "r²SCAN single point with band energies (4 atoms, 588 k-points, bands at 256 k-points): 12 s on 4 vCPUs (AMD EPYC).", "r²SCAN single point with density of states (4 atoms, 2,000 k-points): 15 s on 4 vCPUs (AMD EPYC).", "r²SCAN+SOC single point with density of states (4 atoms, 2,000 k-points): 18 s on 16 vCPUs (AMD EPYC).", "Together these used 26 vCPU-minutes."]}}